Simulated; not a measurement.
{"step": "NHNH* → NHN* + H*", "face": "Ni(111)", "about": "Part of a network of reactions for the thermal atomic layer deposition of Ni on itself. The slab was cut from the crystal at rev-vdW-DF2's lattice (a = 3.497 Å), and is 6.1 Å thick, with its lowest 50% of atoms held. It's a magnet in rev-vdW-DF2, with up to 0.7 μB on an atom, and the learned potentials that proposed its structures take no spin. In rev-vdW-DF2's tests of this slab with Cl, CO and an adatom, a finer k-mesh than the energies' moved an energy of adsorption by up to 0.01 eV (0.8%), a wider cell (where the site was the same) by 0.007 eV (0.4%), and more held layers by 0.01 eV (0.6%), where the percentages are of those energies' mean size. r²SCAN+rVV10 makes the clean slab a stronger magnet than rev-vdW-DF2 does (0.81 μB an atom against 0.65), and can stand apart on it: counted from CH₄ and H₂, it puts a C atom 0.48 eV higher, against at most 0.13 on the pure metals without spin.", "method": "Plane-wave PAW DFT in our DFT code. rev-vdW-DF2 made the structures and vibrations, from starts that learned potentials proposed, and r²SCAN+rVV10, optB88-vdW and RPBE are single points on those structures. optB88-vdW is close kin to rev-vdW-DF2, so their agreement shows little, and RPBE has no dispersion, so it binds large fragments too weakly. A star marks what is adsorbed. Each fragment is alone in its cell on a clean face, where a film that grows is crowded and rough. Energies are electronic, with no zero-point energy unless they say so. The slab is Ni64, with its lowest 32 atoms held, in a cell of 0.85 nm² by 22.5 Å, with a dipole correction. Its k-mesh is 2×2 shifted for structures and 3×3 shifted for energies, which are extrapolated from a Gaussian smearing of 0.2 eV. Each energy had a search for lower electronic states. rev-vdW-DF2's also tested for a magnet, and the other methods have spin only where it found one. Wavenumbers are with the slab held still, so by the reduced mass the stretch of a bond to one of its atoms is too low, by up to about half where that atom is much the lighter. Reactants and products are each at their lowest found, and apart, from runs that aren't among those timed here. Free molecules and solids were relaxed in rev-vdW-DF2 too, in cells and meshes of their own, and each method has one cutoff for them and the slab. Atoms count as bonded within 1.22 times the sum of their covalent radii plus 0.1 Å, and hollows of different stacking aren't told apart.", "search": "The learned potential PET-MAD began 18 scans and 40 guesses with the bonds half made, and refined the lowest, which it also tried at 24 other places. Another learned potential climbed from 32 copies of the lowest tops. DFT tried 4 of the lowest paths, and a lower one may exist. Moves between sites and conformers are taken to be faster than the step. One calculator jumped between all these structures, which is the likely cause of any warning on its trajectory's energy.", "known_errors": ["Against 15 barriers of small molecules on Ru, Rh, Ir and NiAl, derived from measurements (three are those of functionals that match molecular beams, one of them RPBE), the mean absolute error was 0.41 eV (46% of the mean size) in rev-vdW-DF2, 0.50 (55%) in r²SCAN+rVV10, 0.35 (39%) in optB88-vdW and 0.16 (18%) in RPBE. On average rev-vdW-DF2 put the 7 from the gas 0.56 eV (77%) too low, the 5 splittings on the surface 0.29 eV (31%) too low and the 3 recombinations 0.28 eV (22%) too high. In rev-vdW-DF2, 29 differences between them of over 0.2 eV (0.87 on average) were 58% off, and 86% had the right sign. So rev-vdW-DF2 missed our pass mark (0.2 eV and 25%, with differences under 50% off and 85% right in sign). RPBE met it. Trends between faces are barely tested. No measured case had a halogen, a precursor or a large ligand, or was on Mo or a silicide.", "A random 162 steps were searched again on PET-MAD alone, about three times as hard and from another seed. In rev-vdW-DF2 its top was over 0.1 eV lower (about 14% of a typical barrier) in 24, and that much higher in 11. Only 10 of the lower ones were converged saddles that lead to the products, and those were at most 0.5 eV lower.", "As a test of the program alone, VASP made r²SCAN+rVV10 single points on the same structures for 1099 steps of smaller fragments without spin. Its barriers differed from our DFT code's by a mean 0.004 eV (0.6% of their mean size), and by at most 0.03."], "outcome": "The top is a saddle that was converged on DFT's forces, with a negative curvature along its mode. DFT relaxations from its two sides gave the structures before and after it. Those could stop at 0.05 eV/Å, so either may be a shelf and no true minimum.", "top_above_the_reactants_eV": {"rev-vdW-DF2": 1.02, "r²SCAN+rVV10": 1.14, "optB88-vdW": 1.06, "RPBE": 1.02, "range": "0.12 eV, 11% of their mean size (0.12 eV without RPBE)"}, "top_above_the_free_molecule_eV": {"rev-vdW-DF2": -0.93, "r²SCAN+rVV10": -1.14, "optB88-vdW": -0.81, "RPBE": 0.05, "range": "1.19 eV, 162% of their mean size (0.33 eV without RPBE)", "signs": "differ, but only by RPBE's"}, "reaction_energy_eV": {"rev-vdW-DF2": -0.13, "r²SCAN+rVV10": 0.17, "optB88-vdW": -0.14, "RPBE": -0.25, "range": "0.42 eV, 243% of their mean size (0.31 eV without RPBE)", "signs": "differ"}, "rates": {"about": "By transition-state theory, at kT/h over the highest in free energy of the top and the two sides, with no tunnelling, diffusion or count of equivalent paths. Where two fragments meet, a constant is per site, and is to be multiplied by both coverages. The adsorbate's atoms vibrate harmonically on a rigid slab, with imaginary modes and those under 50 cm⁻¹ raised to that, which understates the entropy of what is loosely bound.", "°C": [200, 300, 400], "forward": {"rev-vdW-DF2_zero_point_change_to_the_top_eV": -0.21, "rev-vdW-DF2_prefactor_over_the_top_at_300_°C_per_s": "1.4e+13", "log10_rate_constant_per_s": {"rev-vdW-DF2": [4.5, 6.1, 7.2], "r²SCAN+rVV10": [3.1, 4.9, 6.2], "optB88-vdW": [4.0, 5.7, 6.9], "RPBE": [4.5, 6.0, 7.2], "range": [1.4, 1.2, 1.0], "range_without_RPBE": [1.4, 1.2, 1.0]}}, "backward": {"rev-vdW-DF2_zero_point_change_to_the_top_eV": -0.03, "rev-vdW-DF2_prefactor_over_the_top_at_300_°C_per_s": "2.2e+12", "log10_rate_constant_per_s": {"rev-vdW-DF2": [0.4, 2.5, 4.0], "r²SCAN+rVV10": [2.2, 4.0, 5.3], "optB88-vdW": [-0.2, 2.0, 3.6], "RPBE": [-0.9, 1.4, 3.1], "range": [3.1, 2.6, 2.2], "range_without_RPBE": [2.4, 2.0, 1.7]}}, "from_the_gas": {"about": "Of an ideal gas that is trapped at every collision, and then either leaves or takes this step, on 15 sites a nm².", "collisions_per_site_and_s_at_10_Pa": [15000.0, 13000.0, 12000.0], "log10_chance_per_collision": {"rev-vdW-DF2": [0.0, 0.0, 0.0], "r²SCAN+rVV10": [0.0, 0.0, 0.0], "optB88-vdW": [0.0, 0.0, 0.0], "RPBE": [-3.3, -3.4, -3.4], "range": [3.3, 3.4, 3.4], "range_without_RPBE": [0.0, 0.0, 0.0]}}}, "in_rev-vdW-DF2": {"apart": {"NHNH*": "N to 2 Ni (×2)", "H*": "H to 3 Ni", "NHN*": "N to 3 Ni"}, "along_the_path": {"before": {"eV_against_the_top_on_the_structures_mesh": -1.02, "parting_N3–H4_Å": 1.03, "bonded": "N to 2 Ni (×2)"}, "top": {"eV_against_the_top_on_the_structures_mesh": 0.0, "parting_N3–H4_Å": 1.43, "bonded": "N to 2 Ni (×2); H to 2 Ni"}, "after": {"eV_against_the_top_on_the_structures_mesh": -0.87, "parting_N3–H4_Å": 2.48, "bonded": "N to 2 Ni (×2); H to 3 Ni"}}, "at_the_top": {"bonds_to_the_slab_Å": {"N1–Ni(s)": [1.88, 2.04], "N3–Ni(s)": [1.87, 2.03], "H4–Ni(s)": [1.73, 1.82]}, "own_bonds_Å": {"N1–H2": 1.03, "N1–N3": 1.34}, "bader_charge_e": -0.61, "bader_charges_e": {"N1": -0.62, "H2": 0.4, "N3": -0.45, "H4": 0.06}, "work_function_eV": {"clean": 5.33, "with_it": 4.91}, "d_band_centre_of_the_bonded_atoms_when_clean_eV": -1.46, "moment_of_the_cell_μB": {"clean": 41.45, "with_it": 40.46}, "largest_move_of_a_slab_atom_Å": 0.11, "wavenumbers_cm-1": "1250i 205 217 280 405 457 601 823 1040 1135 1245 3287", "structure_Å": "N1 0.00 0.00 1.57; H2 -0.64 0.12 2.37; N3 0.64 -1.18 1.54; H4 -0.22 -2.29 1.30; Ni(s) -0.78 -1.18 0.10; Ni(s) 0.49 1.05 0.09; Ni(s) 1.79 -1.17 0.06; Ni(s) 0.48 -3.37 0.00"}}, "notes": ["No barrier was sought between the gas and its adsorbed state."], "run_times": ["a search for a fragment's poses with the learned potential PET-MAD (68 atoms): 156 s on 16 vCPUs (AMD EPYC).", "a search for a step's saddles with the learned potential PET-MAD (68 atoms): 792 s on 16 vCPUs (Intel Xeon).", "rev-vdW-DF2 search for a saddle and its ends in our DFT code, with the learned potential PET-MAD choosing the steps, 2 runs (68 atoms): 689 to 1,828 s each on 16 vCPUs (Intel Xeon).", "rev-vdW-DF2 relaxation of a slab in our DFT code (64 atoms): 78 s on 16 vCPUs (AMD EPYC).", "rev-vdW-DF2 single point on a slab in our DFT code, with a search for lower electronic states, 3 runs (64 to 68 atoms): 145 to 169 s each on 16 vCPUs (AMD EPYC, Intel Xeon).", "r²SCAN+rVV10 single point on a slab in our DFT code, with a search for lower electronic states, 2 runs (64 to 68 atoms): 550 to 1,089 s each on 16 vCPUs (Intel Xeon).", "optB88-vdW single point on a slab in our DFT code, with a search for lower electronic states, 2 runs (64 to 68 atoms): 147 to 158 s each on 16 vCPUs (AMD EPYC).", "RPBE single point on a slab in our DFT code, with a search for lower electronic states, 2 runs (64 to 68 atoms): 122 to 316 s each on 16 vCPUs (AMD EPYC, Intel Xeon).", "searches for saddles and their ends with a learned potential, and not DFT (68 atoms): 15 s on one shared H100.", "rev-vdW-DF2 force constants of an adsorbate by finite differences in our DFT code (68 atoms): 677 s on 16 vCPUs (AMD EPYC)."]}